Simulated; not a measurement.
{"formula": "Sr2PtO4", "space_group": "I4_1/acd", "property": "Bader charges", "method": {"name": "r²SCAN, with Bader's analysis of the density", "program": "our DFT code", "known_error": "In our tests on over 100 crystals, our DFT code's and VASP's mean charges of an element differed by 0.01 e in the median, and by about 0.3 e at most, in perchlorates, where our DFT code's match a calculation with all the electrons."}, "notes": ["Sites are numbered by element in the order of the structure's list, and are given only where an element's atoms differ by 0.05 e or more.", "A Bader charge is not an oxidation state: in a salt it's usually smaller, and in an alloy it also counts how the atoms share the space.", "Our own script averages the atoms' charges, and gives any maximum of the density on a bond between two like atoms of a non-metal or metalloid to those atoms.", "The values leave out spin–orbit coupling."], "caution": "The crystal's structure or ground state is in some doubt; see the notes after the results.", "values": {"mean_charges_e": {"Sr": 1.6, "Pt": 1.56, "O": -1.19}, "charges_of_unlike_sites_e": {"O1": -1.29, "O2": -1.09}, "mean_basin_volumes_Å3": {"Sr": 16.5, "Pt": 12.2, "O": 13.2}}, "structure": {"origin_choice": 2, "cell": {"a": 5.494, "c": 26.05}, "sites": [["Sr", "16d", 0, 0.25, 0.0499], ["Pt", "8a", 0, 0.25, 0.375], ["O", "16d", 0, 0.25, 0.2955], ["O", "16f", 0.1855, 0.4355, 0.125]], "relaxed_in": "r²SCAN", "starting_structure": "a calculated one from the Alexandria database"}, "ground_state": {"method": "r²SCAN", "program": "our DFT code", "energy_above_hull_meV_per_atom": 12, "magnetic_order": "none"}, "notes_on_the_results": {"notes": ["The remaining notes are on the crystal's structure and ground state.", "In our tests on compounds of Rh, Ir, Pd, Pt or Au with oxygen or a halogen, so narrow a gap in r²SCAN was typically 45 to 65% narrower than HSE06's, which may itself be too wide."]}, "run_times": {"this_property": ["Our DFT code, r²SCAN single point with Bader charges (28 atoms, 100 k-points): 36 s on 4 vCPUs (AMD EPYC)."]}}